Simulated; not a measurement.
{"formula": "Hf2Ir3Al9", "space_group": "Cmcm", "property": "Mössbauer parameters", "of": {"nucleus": "193Ir"}, "method": {"name": "r²SCAN", "program": "dft", "known_error": "These runs use's own PAW data, which differ from the ground state's."}, "notes": ["Spin–orbit coupling is left out, which can move the gradients at and beside Hf and Ir. In our tests it moved some heavy elements' by next to nothing, and Bi's in Bi₂Se₃ by over half."], "values": {"sites": {"Ir1": {"isomer_shift_mm_per_s": 0.38, "quadrupole_splitting_mm_per_s": -1.95, "Vzz_1e21_V_per_m2": -12.4, "asymmetry": 0.33, "Vzz_axis": "at 47° to its shortest bond (to Al)"}, "Ir2": {"isomer_shift_mm_per_s": 0.43, "quadrupole_splitting_mm_per_s": 1.45, "Vzz_1e21_V_per_m2": 8.56, "asymmetry": 0.78, "Vzz_axis": "at 44° to its shortest bond (to Al)"}}, "mean_isomer_shift_mm_per_s": 0.41}, "structure": {"cell": {"a": 12.841, "b": 7.449, "c": 9.137}, "sites": [["Hf", "8g", 0.1605, 0.1671, 0.25], ["Ir", "4a", 0, 0, 0], ["Ir", "8e", 0.3267, 0, 0], ["Al", "4c", 0, 0.8746, 0.25], ["Al", "8f", 0, 0.332, 0.057], ["Al", "8g", 0.1072, 0.5537, 0.25], ["Al", "16h", 0.1682, 0.1667, 0.577]], "relaxed_in": "r²SCAN", "starting_structure": "a guess, made by putting other elements into another crystal's structure, and relaxing or resizing it with learned potentials"}, "ground_state": {"method": "r²SCAN", "program": "dft", "energy_above_hull_meV_per_atom": 0, "magnetic_order": "none"}, "notes_on_the_results": {"notes": ["The parameters are for atoms at rest. Velocities are for the γ ray of 73 keV. The splitting has the sign of eQVzz, for the ground level's tabulated quadrupole moment Q of +751 mb (Stone, IAEA, INDC(NDS)-0833, 2021). A site's number counts its element's sites in the structure's order.", "By Löwdin's projections in the DFT code, Ir1's d orbitals hold 8.18 electrons, and dxy + dx²−y² − (dxz + dyz)/2 − dz² is −0.03, with z along the axis of Vzz; Ir2's d orbitals hold 8.19 electrons, and dxy + dx²−y² − (dxz + dyz)/2 − dz² is +0.01, with z along the axis of Vzz. These counts move charge from anions to cations, so they compare only between sites with like neighbours, and to about 0.03 electron. A positive imbalance makes Vzz more positive, but uneven p orbitals, which aren't counted, often outweigh it.", "The isomer shift is against Ir metal, from the density at the nucleus by a straight line that is fitted to the measured shifts of 7 sites. So few sites make the known error itself unsure, and five of them are complex ions, which we calculated in salts of our own choice."]}, "run_times": {"this_property": ["r²SCAN single point with electric field gradients (28 atoms, 240 k-points): 2.0 min on 4 vCPUs (Intel Xeon).", "r²SCAN single point with electric field gradients on a coarser k-mesh as a check (28 atoms, 144 k-points): 47 s on 4 vCPUs (Intel Xeon).", "r²SCAN single point (28 atoms, 240 k-points): 41 s on 16 vCPUs (Intel Xeon).", "Together these used 22 vCPU-minutes."]}}